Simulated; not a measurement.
{"formula": "RhIrAl4", "space_group": "C2/m", "property": "plasma frequency and Fermi velocity", "method": {"name": "r²SCAN", "program": "The DFT code and BoltzTraP2 26.3.1", "known_error": "In our tests on 28 metals, its plasma frequencies missed the measured ones by 13% in the median and were mostly too high, most of all in the magnets Fe and FeSn, at 1.7 and 2.6 times the measured."}, "notes": ["BoltzTraP2 interpolated the bands from 746 irreducible k-points. The sums over the Fermi surface are at 300 K, without spin–orbit coupling. The plasma frequency is Drude's, unscreened. All electrons are taken to have one mean free path λ, which isn't calculated. Correlations that make electrons heavier are left out."], "structure": {"cell": {"a": 8.582, "b": 3.559, "c": 5.835, "beta": 109.85}, "sites": [["Rh", "2a", 0, 0, 0], ["Ir", "2c", 0, 0, 0.5], ["Al", "4i", 0.3379, 0, 0.6696], ["Al", "4i", 0.3396, 0, 0.169]], "relaxed_in": "r²SCAN", "starting_structure": "a calculated one from the Alexandria database"}, "values": {"plasma_frequency_eV": 4.62, "rms_fermi_velocity_1e5_m_per_s": 7.89, "resistivity_times_mean_free_path_1e-16_ohm_m2": 18.7, "lowest_plasma_frequency_eV": 2.84, "highest_plasma_frequency_eV": 6.55, "resistivity_times_mean_free_path_along_best_axis_1e-16_ohm_m2": 9.52, "resistivity_times_mean_free_path_along_worst_axis_1e-16_ohm_m2": 46.7}, "ground_state": {"method": "r²SCAN", "program": "dft", "energy_above_hull_meV_per_atom": 63, "magnetic_order": "none"}, "notes_on_the_results": {"notes": ["The plasma frequency is 6.55 eV along b, 3.61 at 4° from the normal to the bc plane and 2.84 at 4° from c, with a root mean square of 4.62. On their own k-mesh, these sums have 0.18 states per eV and atom at the Fermi level.", "The resistivity times λ is 9.52 × 10⁻¹⁶ Ω m² along b, 29.3 at 3° from the normal to the bc plane and 46.7 at 3° from c, with a harmonic mean of 18.7."]}, "run_times": {"this_property": ["r²SCAN single point with band energies (6 atoms, 576 k-points, bands at 262 k-points): 11 s on 4 vCPUs (AMD EPYC).", "r²SCAN single point with band energies, 2 runs (6 atoms, 576 k-points): 6 s (bands at 320 k-points) and 9 s (bands at 746 k-points) on 16 vCPUs (AMD EPYC).", "BoltzTraP2, band interpolation and Boltzmann transport, 2 runs (6 atoms, 3 bands): 5 s (262 irreducible k-points) and 6 s (746 irreducible k-points) on 4 vCPUs (AMD EPYC).", "Together these used 5.5 vCPU-minutes."]}}